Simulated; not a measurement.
{"material": "amorphous Si₅₈Al₁₅B₁₄Sr₁₃ oxynitride with 50% N", "nominal_atomic_percent": {"Al": 6.3, "B": 5.88, "N": 28.99, "O": 28.99, "Si": 24.37, "Sr": 5.46}, "how_its_cells_were_made": "The learned potential PET-MAD-S 1.6 cooled 6 melts of about 100 atoms (starting temperature 3900 to 4300 K) at 110 to 120 K/ps, with its pressure corrected to DFT's, to 45% of their starting temperature, and then to 300 K in a few ps. VASP, in r²SCAN+rVV10 without spin, then relaxed each glass's atoms and volume at 0 K. Springs kept the hot anions from pairing. So fast a quench leaves more disorder than a real glass has, and the composition may really crystallise or unmix.", "caution": "Some of these results are doubtful; see the notes after them.", "cells": 6, "density": {"method": "The volume that VASP's r²SCAN+rVV10 gave after the learned potential's quench.", "known_error": "It was 4% from the measured density (root mean square) in 45 oxide glasses and dense films.", "g_per_cm3": 3.03}, "thermal_conductivity": {"method": "Calculated by the harmonic theory of Allen and Feldman, in r²SCAN+rVV10 without spin, by our plane-wave PAW DFT code. That relaxed each cell's atoms again at its volume, to 0.003 eV/Å, and found its force constants by perturbation theory, at 500 eV and Γ. They were interpolated to 4×4×4 wavevectors, with the long-ranged forces of the Born charges. A mode's diffusivity sums its couplings to the others by the heat flux, and we gave that sum's delta function a Gaussian's standard deviation of 1.6 to 1.7 meV, which is four spacings of the lower half of the modes. The modes have Bose–Einstein statistics, and the structure is frozen at every temperature. Anharmonicity, the long free paths of sound waves, any electrons' heat and a film's interfaces are left out.", "known_error": "It usually reads low, and it failed its check on films. For about 55 bulk oxide glasses at room temperature, it gave a median 0.8 of the measured value, and 0.65 to 1.1 for eight in ten. About a quarter of those were measured as diffusivities, which we multiplied by our own heat capacities. For 19 oxide and nitride films the median was 0.8 too, but that range was 0.5 to 1.6, and it predicted the changes between one laboratory's films no better than assuming none. In–Zn and In–Ga–Zn oxides read 0.45 to 0.75, and no oxide of Hf or Zr could be checked. Other temperatures are nearly unchecked, and the cold values can be much lower still, as Si₃N₄'s was at 100 K.", "numerical_tests": "In tests on three to fourteen oxide cells each, other k-points, a higher cutoff or HSE06 moved the value at 300 K by under 2%. Twice the atoms moved Al₂O₃'s by 2%, and SiO₂'s by −1 ± 8%. VASP's force constants, with our own sum, agreed within 3% in two cells.", "at_300_k_w_per_m_k": 0.927, "its_standard_error_over_the_cells": 0.02, "by_cell_at_300_k_w_per_m_k": {"1": 0.893, "2": 0.924, "3": 0.915, "4": 0.879, "5": 1.02, "6": 0.933}, "thermal_diffusivity_at_300_k_mm2_per_s": 0.469, "by_temperature_w_per_m_k": {"100 K": 0.396, "150 K": 0.592, "200 K": 0.738, "250 K": 0.846, "300 K": 0.927, "400 K": 1.04, "500 K": 1.1, "600 K": 1.15}}, "minimum_thermal_conductivity": {"method": "Cahill and Pohl's formula, for comparison, with the speeds of sound from Voigt's averages of VASP's r²SCAN+rVV10 elastic constants. For those a learned potential proposed how the ions follow a strain.", "known_error": "For about 75 oxides and nitrides, the value at 300 K was a median 1.0 times the measured one, and 0.7 to 1.6 for eight in ten. Such cells' Young's moduli average about a fifth under the measured ones, so the speeds are probably a tenth low.", "longitudinal_and_transverse_speeds_km_per_s": [7.06, 4.0], "at_300_k_w_per_m_k": 1.3, "at_high_temperature_w_per_m_k": 1.6}, "thermodynamics": {"method": "Our harmonic sums over the same r²SCAN+rVV10 modes of our DFT code, at constant volume.", "known_error": "They weren't checked against measurements. They leave out anharmonicity, expansion, the glass transition and the configurational entropy.", "heat_capacity_j_per_g_k": {"100 K": 0.215, "150 K": 0.348, "200 K": 0.466, "250 K": 0.567, "300 K": 0.652, "400 K": 0.78, "500 K": 0.865, "600 K": 0.922}, "vibrational_entropy_at_300_k_j_per_k_and_mole_of_atoms": 13.4, "zero_point_energy_mev_per_atom": 103.0}, "vibrations": {"method": "Our sums over the same harmonic r²SCAN+rVV10 modes and Allen–Feldman diffusivities of our DFT code, with the cells pooled. A participation ratio is 1 where all atoms share a mode's energy equally.", "known_error": "They weren't checked against measurements. In four cells of various glasses, VASP's wavenumbers agreed within about 5 cm⁻¹ (root mean square). So small a cell describes the lowest band poorly, and overstates a localised mode's participation ratio.", "columns": ["per cent of the modes", "their mean diffusivity in mm²/s", "per cent of the conductivity at 300 K", "their mean participation ratio at Γ", "per cent of the infrared intensity at Γ, by the Born charges of every cell"], "by_wavenumber_per_cm": {"0 to 100": [5.0, 0.701, 12.4, 0.1, 0.6], "100 to 200": [10.8, 0.621, 23.0, 0.34, 1.2], "200 to 300": [11.9, 0.577, 21.9, 0.45, 1.7], "300 to 400": [12.2, 0.512, 17.8, 0.45, 3.3], "400 to 500": [11.0, 0.397, 10.9, 0.44, 6.8], "500 to 600": [8.0, 0.321, 5.3, 0.36, 5.9], "600 to 700": [7.8, 0.249, 3.3, 0.31, 7.2], "700 to 800": [7.7, 0.193, 2.0, 0.27, 10.6], "800 to 900": [7.0, 0.173, 1.3, 0.2, 16.8], "900 to 1000": [6.2, 0.194, 1.0, 0.16, 16.1], "1000 to 1100": [6.0, 0.191, 0.7, 0.14, 12.1], "1100 to 1200": [3.5, 0.183, 0.3, 0.1, 6.9], "1200 to 1300": [1.3, 0.14, 0.1, 0.06, 3.5], "1300 to 1400": [0.8, 0.066, 0.0, 0.03, 3.4], "1400 to 1500": [0.5, 0.066, 0.0, 0.03, 1.4], "1500 to 1600": [0.1, 0.025, 0.0, 0.02, 0.5], "1700 to 1800": [0.1, 0.039, 0.0, 0.02, 0.4], "1800 to 1900": [0.2, 0.033, 0.0, 0.02, 1.0], "1900 to 2000": [0.1, 0.04, 0.0, 0.02, 0.8]}}, "dielectric_response": {"method": "Perturbation theory in r²SCAN+rVV10 by our DFT code, on a shifted 2×2×2 mesh, with the ions' part from the harmonic modes at Γ. One soft mode can dominate that part in a cell, so these are medians over every cell.", "known_error": "These weren't themselves checked against measurements. In 356 oxide cells both constants were a median 2% above those of a method in VASP, whose static constant erred by about 25% against measured oxides. That one was 1.6 to 1.8 times too high for five of nine films with much La or Zr, and only 0.4 to 0.6 of the four highest measured constants, those of Nb₂O₅, SrTa₂O₆, LaLuO₃ and a bismuth borate.", "electronic_dielectric_constant": 3.22, "static_dielectric_constant": 9.04, "mean_born_charges_e": {"Al": 2.73, "B": 1.96, "N": -2.22, "O": -1.89, "Si": 3.14, "Sr": 2.49}}, "notes_on_the_results": {"caution": ["In these cells, as last relaxed in r²SCAN+rVV10 by our DFT code, boron has only two neighbours within 2 Å at 6 of 35 sites. The learned potential's fast quench often leaves such atoms, which a real glass needn't have. In r²SCAN+rVV10, cells with them typically have a harmonic mode at 1,800 to 2,100 cm⁻¹, which cells without them lack."]}, "run_times": ["r²SCAN+rVV10 relaxation, perturbation theory with a field and Allen–Feldman sums in our DFT code, 6 runs (98 to 102 atoms): 355 to 441 s each on 16 vCPUs (AMD EPYC)."]}